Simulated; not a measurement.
{"formula": "Cs4KCuO2S", "space_group": "P4/mmm", "property": "relaxed structure and formation energy", "method": {"name": "r²SCAN+rVV10", "program": "dft"}, "notes": ["A learned potential took the relaxation's first steps, and DFT finished it. No distortion of lower symmetry was looked for, except any that an order of spins or orbitals brings, so the crystal may be unstable against one.", "The hull is built from a list of measured and predicted phases of these elements, in the same method. Most of those were relaxed by a learned potential and then loosely by DFT, which in a few left the potential's cell as it was.", "In our tests the cohesive energies of 22 transition metals missed by 0.4 eV per atom on average, and a compound carries its elements' errors in proportion.", "Our list of phases has no other structure of this formula, so none was compared.", "r²SCAN binds monovalent Cu in oxides too weakly against divalent Cu and the metal, by about 0.1 eV for each Cu atom in our test against measurement. So it makes Cu₂O unstable against CuO and Cu, though the real one is stable.", "r²SCAN+rVV10 puts Cu's and Ag's filled d levels too high, so such a compound's gap is typically 0.6 to 1.1 eV too narrow, and can close."], "structure": {"cell": {"a": 5.834, "c": 8.654}, "sites": [["Cs", "4i", 0, 0.5, 0.2525], ["K", "1a", 0, 0, 0], ["Cu", "1b", 0, 0, 0.5], ["O", "2g", 0, 0, 0.2941], ["S", "1c", 0.5, 0.5, 0]], "relaxed_in": "r²SCAN+rVV10", "before_relaxation": {"source": "a calculated one from the Open Quantum Materials Database", "space_group": "P4/mmm", "cell": {"a": 5.843, "c": 8.782}, "sites": [["Cs", "4i", 0, 0.5, 0.2516], ["K", "1a", 0, 0, 0], ["Cu", "1b", 0, 0, 0.5], ["O", "2g", 0, 0, 0.2949], ["S", "1c", 0.5, 0.5, 0]]}}, "values": {"formation_energy_eV_per_atom": -1.19, "energy_above_hull_meV_per_atom": 48, "cohesive_energy_eV_per_atom": 3.07, "band_gap_eV": 1.05, "gap_is_direct": false, "least_direct_gap_eV": 1.08, "density_g_per_cm3": 3.94, "volume_Å3_per_atom": 32.73, "magnetic_order": "none", "dimensions_of_bonding": 3, "is_polar": false, "nearest_neighbours_Å": {"Cu–O": 1.78, "K–O": 2.55, "Cs–O": 2.94, "Cs–S": 3.64}, "neighbours": {"Cs": "2 O at 2.94 Å (166° apart), 2 Cu at 3.62 Å, 2 K at 3.64 Å and 2 S at 3.64 Å", "K": "2 O at 2.55 Å (180° apart)", "Cu": "2 O at 1.78 Å (180° apart)", "O": "1 Cu at 1.78 Å, 1 K at 2.55 Å and 4 Cs at 2.94 Å [OCuKCs₄ octahedron, angles 83 to 97°]", "S": "8 Cs at 3.64 Å [SCs₈ cube]"}, "lowest_mixture_of_other_formulas": [{"formula": "Cs3CuO2", "space_group": "P2_1/c", "share_of_atoms": 0.667, "formation_energy_eV_per_atom": -1.205, "structure_is_by_analogy": true}, {"formula": "CsKS", "space_group": "Pnma", "share_of_atoms": 0.333, "formation_energy_eV_per_atom": -1.305, "structure_is_by_analogy": true}], "energy_above_that_mixture_meV_per_atom": 48}, "notes_on_the_results": {"notes": ["The formation energy is relative to bcc Cs, bcc K, fcc Cu, O₂ molecules and orthorhombic S₈.", "No moments survive from a start with parallel spins.", "The band gap is indirect, from Z to Γ. The least direct gap lies at Γ."], "on_the_method": {"known_error": "On compounds with a large volume per atom in our tests, it missed measured formation enthalpies by 0.06 eV per atom and volumes by 1.7% on average. Its competing phases and elements may have used any of our builds. Put on one zero, their energies agreed within 0.13 meV per atom in nine of ten, but about one magnetic run in fifty ended in another state."}}, "run_times": {"relaxation_and_ground_state": ["The learned potential PET-MAD, first guess at the structure, which DFT may not use (9 atoms): 14 s on 4 vCPUs (AMD EPYC).", "r²SCAN+rVV10 single point, 2 runs (9 atoms): 7 s (36 k-points, spin-polarised) and 7 s (150 k-points) on 4 vCPUs (AMD EPYC).", "r²SCAN+rVV10 relaxation (9 atoms, 64 k-points, 5 steps): 19 s on 4 vCPUs (Intel Xeon).", "r²SCAN+rVV10 single point with band energies (9 atoms, 36 k-points, bands at 65 k-points): 5 s on 16 vCPUs (Intel Xeon).", "r²SCAN+rVV10 single point with band energies, 3 runs (9 atoms, 36 k-points): from 5 s (bands at 9 k-points) to 11 s (bands at 20 k-points) on 4 vCPUs, summing to 25 s.", "Together these used 6.1 vCPU-minutes."]}}